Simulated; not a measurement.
{"material": "amorphous SiO₂/largely crystalline HfO₂ with an oxide layer of 50% Tc and 50% Yb", "family": "dipole layers between amorphous silica and largely crystalline hafnia", "design": {"dopant": "Tc", "codopant": "Yb", "share": 50}, "added_cations_1e14_per_cm2": {"Tc": 3.63, "Yb": 3.63}, "method": "Learned potentials made this structure. NEP89 quenched the two films, and PET-MAD relaxed them, and then, with every mass set to 25 u, melted the middle of the stack at 5000 K, held it at 3200 K for 4.5 ps, cooled it to 1400 K in 9 ps and then to 100 K, and relaxed it. r²SCAN in VASP at 420 eV (PAW, Γ point, dipole correction) then relaxed it for up to 12 steps, towards 0.12 eV/Å. Atoms tagged 0 stayed where the potentials put them, and those tagged 2 moved as one body. A threshold shift is the vacuum step of a blank, which is the same stack with a layer of HfO₂, less this stack's. The learned potential is poor for open 4f shells, so it melted Lu in place of Yb, and only the DFT relaxation tells the two apart. There Yb is trivalent, with its 4f electrons held in the core, so their levels are left out of the gap. In trials with Tc alone, no chain of bonds joined the silica to the hafnia in 8 of 11 cells. The shift of such a cell is that of two separate faces with the oxide between them, and not of a bonded gate stack. Our DFT code has no PAW file of Eu, Gd or Yb with 4f in the core, so VASP calculated these cells. The undoped ones are our DFT code's.", "check_against_measurements": "This method missed its check: for six elements, differences between mean shifts were 0.32 V off, where 0.25 was allowed and predicting no change gives 0.44. That supports a large change's direction, and not its size. The other quantities are unchecked. No measured shift was compared for Tc. No measured shift was compared for Yb.", "limits": "There is no silicon channel, gate metal or fixed charge, and the layer was put at the interface by hand. The potentials have no explicit long-range electrostatics. PET-MAD's energies favour large dipoles more than r²SCAN's do, so it probably exaggerates differences between layers. The slab's free faces can set its gap. The melt's height is fixed by an assumed volume for each oxide, which the added thickness mostly repeats.", "note": "This is one small glass. Its step scatters from glass to glass by 0.6 to 1.2 V, depending on the layer, so only the mean of many is a prediction. A state's shares are of its weight inside VASP's PAW spheres, and another division would give other shares.", "zero_of_the_shifts": "The blank only adds HfO₂ to HfO₂, which should shift nothing, yet its vacuum step lies 0.26 ± 0.05 V from that of the stack with no layer, for an unknown cause. So the zero of these shifts is unsure by about that much, and those from the blank were mostly more negative than the measured ones.", "r2SCAN": {"vacuum_step_hafnia_less_silica_eV": -1.147, "slab_gap_eV": 1.169, "highest_filled_state_shares": {"Si": 0.0, "O": 0.94, "Hf": 0.06, "Yb": 0.0, "Tc": 0.0}, "lowest_empty_state_shares": {"Si": 0.01, "O": 0.39, "Hf": 0.0, "Yb": 0.01, "Tc": 0.59}, "threshold_shift_V": -0.995, "largest_force_left_eV_per_angstrom": 0.21, "dopants": {"Tc": {"effective_coordination_number": 3.92, "oxygen_bond_angstrom": 1.722, "share_of_its_oxygens_on_Si": 0.24, "share_of_its_oxygens_on_Hf": 0.18}, "Yb": {"effective_coordination_number": 5.27, "oxygen_bond_angstrom": 2.183, "share_of_its_oxygens_on_Si": 0.2, "share_of_its_oxygens_on_Hf": 0.65}}, "Si_O_Si_bridges": 44, "oxygens_on_one_Si": 8, "O_O_bonds": 0}, "structure_from_the_learned_potentials": {"cell_angstrom": [10.5, 10.5, 31.0], "elements": "Si Si O O O Si O Si Si O O Si O O Si O O O O O O Si O O Si Si Si Si O O O Si O O O O Si O Si O O O O O Si O O O Si O O Si O Si O O Si O O O Si O Si O O O O O Si O Si O Hf O Hf O O O O O O O O O Hf Hf Hf Hf O O O O O O O Hf Hf Hf O O O O O Hf Hf O O O O Hf O Hf O O O Hf O Hf Hf O Hf O O Hf O O O O Hf Hf Hf O Hf O O O O O Hf O Hf O O O O O O Yb O Tc O O O O O O O O O Tc O Tc Yb O O O O Yb O Yb O Tc", "tags": "1101001110111000010010110100001001100010000000110111110001011111001110111111111111212121212221121122212222212222121221221212122121211121211112221111111111111111111111111111", "positions_angstrom": [[9.621, 6.106, 12.017], [5.77, 7.568, 9.665], [6.332, 1.3, 5.334], [3.531, 4.835, 12.102], [5.314, 8.679, 8.541], [4.929, 1.329, 6.187], [4.928, 1.767, 11.531], [7.62, 4.013, 10.671], [2.243, 9.372, 13.079], [9.841, 3.925, 7.061], [6.106, 4.682, 10.913], [10.127, 0.101, 12.068], [1.318, 3.417, 11.586], [1.359, 10.039, 5.58], [8.41, 9.022, 7.528], [3.289, 8.158, 5.761], [5.456, 6.79, 6.557], [8.775, 4.82, 11.48], [3.045, 9.826, 7.773], [9.927, 9.384, 7.099], [4.493, 6.674, 10.151], [8.284, 3.799, 7.522], [2.612, 1.653, 10.265], [0.772, 9.462, 12.413], [10.483, 0.13, 6.226], [8.983, 7.057, 15.024], [7.74, 1.018, 6.108], [6.879, 6.454, 7.251], [4.402, 2.863, 6.267], [0.426, 1.409, 7.096], [0.138, 1.066, 10.869], [3.821, 6.833, 6.54], [3.861, 0.31, 5.497], [5.652, 3.465, 13.173], [6.585, 0.035, 18.774], [8.003, 7.577, 6.923], [0.567, 2.962, 7.487], [3.082, 6.84, 8.018], [1.124, 2.268, 10.451], [7.867, 2.301, 7.095], [8.279, 9.181, 9.12], [9.19, 0.723, 5.354], [6.716, 6.516, 8.871], [3.444, 5.372, 5.913], [4.472, 10.071, 8.547], [1.948, 3.514, 6.913], [9.725, 0.92, 13.349], [4.259, 10.235, 10.125], [2.856, 9.693, 6.143], [8.486, 8.565, 14.961], [7.43, 2.553, 11.375], [3.464, 5.826, 9.193], [6.692, 8.172, 10.866], [6.254, 2.06, 12.418], [8.104, 3.951, 9.114], [0.556, 2.949, 9.105], [3.469, 4.04, 6.863], [3.033, 7.96, 12.916], [7.447, 10.14, 6.89], [7.941, 3.794, 14.412], [5.148, 4.755, 12.235], [3.071, 0.142, 12.478], [1.947, 4.908, 11.544], [5.793, 2.623, 17.952], [3.98, 4.497, 8.368], [5.157, 0.792, 7.721], [2.161, 5.431, 10.031], [8.774, 9.772, 11.611], [3.687, 0.834, 11.15], [7.414, 4.981, 6.826], [8.277, 8.581, 10.642], [9.25, 7.31, 10.966], [7.609, 6.594, 21.504], [5.627, 7.995, 18.236], [9.478, 9.04, 20.012], [2.393, 5.376, 18.198], [9.39, 2.554, 21.997], [5.737, 2.722, 21.991], [1.273, 9.126, 17.698], [2.415, 0.227, 21.932], [5.0, 7.916, 14.891], [9.422, 7.97, 21.869], [2.338, 9.629, 25.658], [4.027, 2.86, 19.952], [2.336, 2.945, 24.132], [2.255, 4.188, 19.934], [5.835, 8.194, 24.138], [4.147, 6.506, 18.253], [4.086, 6.79, 23.652], [0.649, 10.4, 20.193], [9.337, 9.625, 25.663], [7.585, 9.312, 23.845], [2.335, 1.568, 25.605], [3.024, 7.498, 16.694], [9.29, 5.43, 21.842], [4.088, 0.279, 25.23], [2.315, 9.305, 20.535], [7.481, 1.468, 21.55], [2.336, 6.819, 25.607], [0.586, 9.312, 23.842], [0.589, 6.791, 23.651], [5.734, 5.305, 18.124], [0.586, 4.062, 23.839], [5.836, 2.945, 24.132], [7.587, 0.278, 25.231], [2.334, 4.377, 25.659], [7.584, 6.792, 23.652], [4.106, 5.318, 19.968], [4.085, 1.541, 23.648], [7.586, 5.528, 25.231], [0.588, 1.54, 23.647], [9.336, 2.944, 24.132], [0.704, 2.8, 19.984], [5.837, 4.373, 25.661], [7.481, 2.8, 20.025], [4.086, 5.529, 25.233], [7.587, 1.54, 23.648], [5.582, 9.1, 20.08], [0.587, 5.528, 25.23], [9.336, 6.815, 25.605], [0.717, 1.483, 21.514], [4.086, 4.063, 23.844], [2.381, 7.931, 22.06], [9.336, 8.194, 24.136], [1.302, 1.427, 17.642], [4.089, 9.315, 23.841], [9.336, 1.564, 25.601], [10.154, 6.608, 16.015], [2.337, 8.195, 24.135], [4.1, 1.446, 21.436], [0.587, 0.279, 25.228], [0.819, 7.888, 20.0], [4.071, 6.518, 21.61], [0.381, 5.37, 19.736], [5.836, 9.623, 25.666], [8.729, 0.072, 21.058], [9.337, 4.375, 25.659], [2.345, 2.714, 21.97], [5.844, 4.091, 19.909], [0.74, 5.837, 12.14], [0.521, 6.518, 21.508], [5.837, 1.563, 25.599], [7.587, 4.063, 23.842], [5.833, 6.814, 25.607], [5.859, 5.856, 13.278], [3.815, 7.791, 19.947], [10.296, 0.124, 15.779], [8.271, 0.097, 14.512], [3.92, 10.378, 19.898], [0.346, 0.07, 17.385], [7.726, 5.438, 19.728], [7.482, 8.127, 20.104], [9.39, 0.101, 18.331], [4.857, 0.413, 16.611], [5.924, 5.41, 21.575], [5.653, 7.96, 21.899], [2.262, 9.238, 14.747], [2.251, 5.396, 21.592], [5.88, 0.21, 21.401], [6.69, 4.879, 14.656], [6.682, 0.954, 13.443], [6.177, 1.052, 17.42], [9.326, 3.956, 20.301], [9.097, 6.438, 13.513], [3.044, 6.005, 14.554], [7.564, 6.212, 15.657], [7.524, 1.123, 16.332], [0.694, 6.862, 17.867], [9.299, 7.78, 18.371], [7.408, 6.862, 18.108], [5.56, 4.32, 15.738], [3.352, 7.624, 14.876]]}, "structure_after_r2SCAN": {"cell_angstrom": [10.5, 10.5, 31.0], "elements": "Si Si O O O Si O Si Si O O Si O O Si O O O O O O Si O O Si Si Si Si O O O Si O O O O Si O Si O O O O O Si O O O Si O O Si O Si O O Si O O O Si O Si O O O O O Si O Si O Hf O Hf O O O O O O O O O Hf Hf Hf Hf O O O O O O O Hf Hf Hf O O O O O Hf Hf O O O O Hf O Hf O O O Hf O Hf Hf O Hf O O Hf O O O O Hf Hf Hf O Hf O O O O O Hf O Hf O O O O O O Yb O Tc O O O O O O O O O Tc O Tc Yb O O O O Yb O Yb O Tc", "tags": "1101001110111000010010110100001001100010000000110111110001011111001110111111111111212121212221121122212222212222121221221212122121211121211112221111111111111111111111111111", "positions_angstrom": [[9.542, 6.205, 12.028], [5.761, 7.566, 9.661], [6.332, 1.3, 5.334], [3.441, 4.973, 12.132], [5.314, 8.679, 8.541], [4.929, 1.329, 6.187], [4.803, 1.914, 11.48], [7.565, 4.084, 10.651], [2.071, 9.575, 13.121], [9.841, 3.925, 7.061], [6.044, 4.759, 10.875], [9.926, 0.261, 12.105], [1.299, 3.468, 11.589], [1.359, 10.039, 5.58], [8.41, 9.022, 7.528], [3.289, 8.158, 5.761], [5.456, 6.79, 6.557], [8.671, 4.938, 11.486], [3.045, 9.826, 7.773], [9.927, 9.384, 7.099], [4.47, 6.683, 10.151], [8.284, 3.799, 7.522], [2.509, 1.626, 10.242], [0.603, 9.672, 12.472], [10.483, 0.13, 6.226], [8.792, 7.389, 14.94], [7.74, 1.018, 6.108], [6.879, 6.454, 7.251], [4.402, 2.863, 6.267], [0.426, 1.409, 7.096], [-0.006, 1.202, 10.92], [3.821, 6.833, 6.54], [3.861, 0.31, 5.497], [5.545, 3.614, 13.14], [5.942, 0.58, 18.679], [8.003, 7.577, 6.923], [0.567, 2.962, 7.487], [3.082, 6.84, 8.018], [1.062, 2.305, 10.475], [7.867, 2.301, 7.095], [8.279, 9.181, 9.12], [9.19, 0.723, 5.354], [6.716, 6.516, 8.871], [3.444, 5.372, 5.913], [4.472, 10.071, 8.547], [1.948, 3.514, 6.913], [9.471, 1.112, 13.348], [4.272, 10.288, 10.12], [2.856, 9.693, 6.143], [8.233, 8.859, 14.768], [7.337, 2.646, 11.382], [3.444, 5.825, 9.19], [6.662, 8.178, 10.866], [6.114, 2.201, 12.389], [8.104, 3.951, 9.114], [0.556, 2.949, 9.105], [3.469, 4.04, 6.863], [2.748, 8.077, 13.038], [7.447, 10.14, 6.89], [7.771, 4.116, 14.473], [5.057, 4.869, 12.173], [3.021, 0.192, 12.436], [1.873, 4.976, 11.546], [5.26, 3.143, 17.844], [3.98, 4.497, 8.368], [5.157, 0.792, 7.721], [2.126, 5.46, 10.023], [8.64, 9.891, 11.585], [3.637, 0.88, 11.115], [7.414, 4.981, 6.826], [8.228, 8.654, 10.654], [9.24, 7.422, 10.991], [6.943, 7.273, 21.496], [4.95, 8.59, 18.242], [8.754, 9.686, 19.963], [1.76, 5.983, 18.266], [8.702, 3.206, 21.943], [5.059, 3.439, 21.922], [0.942, 9.833, 18.008], [1.75, 0.952, 21.828], [4.668, 7.96, 15.156], [8.714, 8.661, 21.834], [1.646, 10.346, 25.604], [3.367, 3.511, 19.903], [1.643, 3.661, 24.078], [1.61, 4.824, 19.989], [5.143, 8.91, 24.084], [3.522, 7.084, 18.29], [3.394, 7.507, 23.598], [-0.11, 11.056, 20.272], [8.645, 10.342, 25.609], [6.893, 10.029, 23.791], [1.643, 2.285, 25.551], [2.428, 7.923, 16.68], [8.615, 6.108, 21.831], [3.396, 0.996, 25.176], [1.604, 9.983, 20.452], [6.797, 2.143, 21.502], [1.644, 7.536, 25.554], [-0.106, 10.029, 23.788], [-0.103, 7.508, 23.597], [5.082, 5.894, 18.122], [-0.106, 4.779, 23.786], [5.144, 3.662, 24.079], [6.895, 0.995, 25.177], [1.642, 5.094, 25.605], [6.892, 7.509, 23.598], [3.46, 5.957, 20.022], [3.393, 2.258, 23.595], [6.894, 6.245, 25.177], [-0.104, 2.257, 23.593], [8.644, 3.661, 24.078], [0.039, 3.473, 19.956], [5.145, 5.09, 25.608], [6.805, 3.475, 19.99], [3.394, 6.245, 25.179], [6.895, 2.257, 23.594], [4.887, 9.769, 20.033], [-0.105, 6.245, 25.176], [8.644, 7.532, 25.551], [0.061, 2.184, 21.49], [3.394, 4.78, 23.79], [1.693, 8.662, 22.016], [8.644, 8.911, 24.082], [0.759, 2.125, 17.654], [3.397, 10.032, 23.787], [8.644, 2.281, 25.547], [9.88, 7.058, 16.039], [1.645, 8.912, 24.081], [3.431, 2.1, 21.372], [-0.105, 0.996, 25.174], [0.098, 8.552, 20.006], [3.377, 7.233, 21.586], [-0.295, 6.045, 19.732], [5.143, 10.339, 25.613], [7.894, 0.709, 20.874], [8.645, 5.092, 25.606], [1.673, 3.444, 21.92], [5.177, 4.746, 20.018], [0.649, 5.888, 12.135], [-0.169, 7.203, 21.501], [5.145, 2.28, 25.546], [6.895, 4.78, 23.788], [5.141, 7.531, 25.554], [5.738, 6.029, 13.191], [3.113, 8.445, 19.913], [10.081, 0.5, 15.809], [8.039, 0.426, 14.626], [3.246, 11.023, 19.852], [-0.046, 0.675, 17.45], [7.048, 6.092, 19.757], [6.809, 8.747, 20.043], [8.904, 0.665, 18.215], [4.309, 0.988, 16.453], [5.256, 6.12, 21.6], [4.964, 8.674, 21.85], [2.093, 9.552, 14.76], [1.566, 6.12, 21.576], [5.178, 0.922, 21.326], [6.542, 5.224, 14.645], [6.481, 1.102, 13.437], [5.616, 1.589, 17.297], [8.653, 4.635, 20.273], [8.988, 6.597, 13.517], [2.678, 6.168, 14.728], [7.324, 6.575, 15.573], [7.029, 1.587, 16.279], [0.119, 7.459, 17.986], [8.663, 8.41, 18.287], [6.748, 7.488, 18.156], [5.411, 4.637, 15.69], [3.006, 7.798, 14.962]]}, "run_times": ["melt and quench of 2 cells with the learned potential PET-MAD, 64 runs (172 atoms): 3,918 to 6,129 s each on 4 vCPUs (AMD EPYC).", "r²SCAN relaxation in VASP, 125 runs (172 atoms): 1,512 to 23,569 s each on 16 vCPUs (AMD EPYC, Intel Xeon).", "HSE06 single point in VASP, 4 runs (172 atoms): 1,584 to 2,868 s each on 16 vCPUs (AMD EPYC).", "r²SCAN relaxation in VASP, with no result as it passed its time limit, 2 runs: 24,004 s each on 16 vCPUs (AMD EPYC)."]}